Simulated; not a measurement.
{"formula": "CsAcMgS3", "space_group": "P2_1/m", "property": "electric field gradients and quadrupole couplings", "method": {"name": "r²SCAN+rVV10", "program": "dft", "known_error": "In our tests on 74 crystals, 83 quadrupole couplings of various elements lay typically 10% from the measured ones, and within 25% four times in five, though small ones can be far off."}, "notes": ["The gradients are for atoms at rest. Vzz is the tensor's principal value of largest size. A coupling is the size of eQVzz/h, for the isotope's tabulated quadrupole moment Q (Stone, IAEA, INDC(NDS)-0833, 2021). A site's number counts its element's sites in the structure's order.", "We haven't compared a gradient at Ac with measurement, so the known error doesn't cover it.", "The values leave out spin–orbit coupling.", "The remaining notes are on the crystal's structure and ground state.", "The gap in r²SCAN+rVV10 is typically 20 to 30% too narrow, by our tests."], "caution": "Some of these results are doubtful; see the notes after them.", "structure": {"cell": {"a": 9.622, "b": 4.382, "c": 9.945, "beta": 104.25}, "sites": [["Cs", "2e", 0.1878, 0.25, 0.2208], ["Mg", "2e", 0.0815, 0.25, 0.6038], ["Ac", "2e", 0.6607, 0.25, 0.151], ["S", "2e", 0.1276, 0.25, 0.8509], ["S", "2e", 0.5466, 0.25, 0.8485], ["S", "2e", 0.831, 0.25, 0.4672]], "relaxed_in": "r²SCAN+rVV10", "starting_structure": "a calculated one from the Alexandria database"}, "values": {"sites": {"Cs": {"Vzz_1e21_V_per_m2": -4.08, "asymmetry": 0.21, "isotope": "133Cs", "quadrupole_coupling_size_MHz": 0.338, "highest_NQR_line_MHz": 0.072}, "Mg": {"Vzz_1e21_V_per_m2": 1.32, "asymmetry": 0.99, "isotope": "25Mg", "quadrupole_coupling_size_MHz": 6.37, "highest_NQR_line_MHz": 1.69}, "Ac": {"Vzz_1e21_V_per_m2": 23.8, "asymmetry": 0.2}, "S1": {"Vzz_1e21_V_per_m2": 2.82, "asymmetry": 0.33, "isotope": "33S", "quadrupole_coupling_size_MHz": 4.73, "highest_NQR_line_MHz": 2.41}, "S2": {"Vzz_1e21_V_per_m2": 0.63, "asymmetry": 0.93, "isotope": "33S", "quadrupole_coupling_size_MHz": 1.06, "highest_NQR_line_MHz": 0.6}, "S3": {"Vzz_1e21_V_per_m2": 2.73, "asymmetry": 0.98, "isotope": "33S", "quadrupole_coupling_size_MHz": 4.57, "highest_NQR_line_MHz": 2.63}}}, "ground_state": {"method": "r²SCAN+rVV10", "program": "dft", "energy_above_hull_meV_per_atom": 77, "magnetic_order": "none"}, "notes_on_the_results": {"notes": ["Where the asymmetry is near 1, Vzz's sign and axis say little."]}, "run_times": {"this_property": ["r²SCAN+rVV10 single point with electric field gradients (12 atoms, 90 k-points): 16 s on 16 vCPUs (Intel Xeon)."]}}